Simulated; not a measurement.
{"formula": "TaOsSb", "space_group": "F-43m", "property": "band gap", "method": {"name": "HSE06, without phonons or spin–orbit coupling, but for the values that name the coupling", "program": "dft", "known_error": "In our tests on 13 compounds of Ru, Rh or Os without moments, to which it gave under 2.3 eV, HSE06's gap was always wider than the measured one, by 0.35 eV on average."}, "notes": ["The change that spin–orbit coupling makes to the gap is from HSE06 made self-consistent with it."], "values": {"band_gap_eV": 1.23, "gap_type": "indirect", "valence_top_at": "L", "conduction_bottom_at": "X", "least_direct_gap_eV": 2.35, "least_direct_gap_at": "L", "band_gap_with_spin_orbit_eV": 1.15, "least_direct_gap_with_spin_orbit_eV": 2.25}, "structure": {"cell": {"a": 6.193}, "sites": [["Ta", "4a", 0, 0, 0], ["Os", "4c", 0.25, 0.25, 0.25], ["Sb", "4b", 0.5, 0.5, 0.5]], "relaxed_in": "r²SCAN", "starting_structure": "a calculated one from the Alexandria database"}, "ground_state": {"method": "r²SCAN", "program": "dft", "energy_above_hull_meV_per_atom": 0, "band_gap_eV": 0.79, "band_gap_with_spin_orbit_eV": 0.72, "magnetic_order": "none"}, "run_times": {"this_property": ["HSE06 single point with band energies (3 atoms, 6×6×6 k-mesh, bands at 4 k-points): 8 s on 16 vCPUs (AMD EPYC).", "HSE06 single point (3 atoms, 4×4×4 k-mesh): 5 s on 16 vCPUs (AMD EPYC).", "HSE06+SOC single point (3 atoms, 4×4×4 k-mesh): 10 s on 16 vCPUs (AMD EPYC).", "Together these used 6.1 vCPU-minutes."]}}